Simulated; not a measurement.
{"material": "amorphous Ga₀.₉Zr₀.₁O₁.₅₅ on 4H-SiC", "family": "amorphous insulators on GaN and silicon carbide", "design": {"channel": "4H-SiC", "host": "Ga", "guest": "Zr", "share": 0.1, "nitrogen": 0}, "what": "one cell of amorphous Ga₀.₉Zr₀.₁O₁.₅₅", "formula": "Ga42Zr5O73", "method": "Quenched from the melt with the learned potential PET-MAD, which also gave the vibrations, and relaxed with its cell in r²SCAN (our DFT code). The gap with vibrations is from one snapshot, so its difference from the gap at rest is noisy. A gap is at Γ. It passes over one filled level for every 20 anions, and up to as many empty ones that are spread over fewer than ten atoms. The optical permittivity is from r²SCAN in VASP.", "check_against_measurements": {"summary": "Barriers for holes were compared with 18 photoemission values from three groups, mostly of simple oxides on GaN. A change of insulator within one group's values was 0.63 eV off, against 1.03 eV for predicting no change, but among the metal oxides alone it was hardly better than predicting no change. Barriers for electrons failed the same check (1.6 eV off, no better than no change), and oxynitrides, the interface's own dipole and the other properties are unchecked.", "properties": {"barrier for holes": {"bar": "missed, with an error in a change of 0.63 eV, where 0.5 was allowed and predicting no change gives 1.03", "least_change_taken_as_resolved": "0.65 eV"}}, "failed": {"barrier for electrons": "an error in a change of 1.63 eV, against a bar of 0.50 and 1.60 for predicting no change"}}, "known_limit": "Against 12 measured cases on GaN and SiC, ten of this method's conduction edges were within about 0.8 eV, as often high as low. MgO's was about 3 eV too low, and that of an oxide of Al and Ti 1.5 eV too high. So a change in the barrier for electrons between insulators was no better than predicting none.", "caveats": ["By our own rule, a cell is partly crystallised if its cations' strongest Bragg peak is over half a perfect crystal's. Glassy ones have 0.15 to 0.4 of it, and some lie between.", "The hybrid's gaps of these glasses can miss those of real films by about 2 eV either way. Silica's is 9.9 eV against a measured 8.9 (Afanas'ev and Stesmans, 2000), and MgO's barriers on GaN are 2.3 eV for holes and 0.1 for electrons, against a measured 1.2 and 2.8 (Supardan and colleagues, 2019)."], "quench_ps": 15.3, "partly_crystallised": false, "density_g_cm3": 5.278, "optical_permittivity_zz": 3.649, "gap_ev": {"r2scan": 2.83, "hse06": 3.951, "dielectric_dependent_pbe0": 4.925, "dielectric_dependent_pbe0_with_vibrations": 4.864}, "cations": {"Ga": {"anions_around": 4.5, "median_bond_angstrom": 1.879}, "Zr": {"anions_around": 6.6, "median_bond_angstrom": 2.122}}, "largest_force_left_ev_angstrom": 0.048, "structure_from_learned_potential": {"lattice_angstrom": [[11.279, 0.0, 0.0], [0.0, 11.279, 0.0], [0.0, 0.0, 11.279]], "sites_fractional": [["Ga", 0.1203, 0.1038, 0.0562], ["O", 0.5721, 0.5945, 0.2484], ["Ga", 0.8107, 0.985, 0.1176], ["O", 0.6798, 0.4721, 0.8347], ["O", 0.6621, 0.871, 0.4462], ["O", 0.7758, 0.0727, 0.9712], ["O", 0.1386, 0.6688, 0.5182], ["Ga", 0.4106, 0.3792, 0.5184], ["O", 0.1484, 0.2377, 0.4335], ["Ga", 0.2811, 0.6109, 0.4623], ["O", 0.339, 0.3495, 0.8885], ["Zr", 0.9677, 0.5984, 0.4785], ["O", 0.7562, 0.1485, 0.7119], ["O", 0.8891, 0.8597, 0.0262], ["Ga", 0.549, 0.4378, 0.2668], ["O", 0.3881, 0.8468, 0.9043], ["O", 0.6941, 0.8638, 0.1512], ["O", 0.0935, 0.7916, 0.2401], ["O", 0.384, 0.7062, 0.0945], ["O", 0.2342, 0.9018, 0.4443], ["O", 0.8691, 0.2055, 0.3713], ["O", 0.7671, 0.332, 0.5786], ["O", 0.0471, 0.2282, 0.9676], ["O", 0.2519, 0.4803, 0.088], ["O", 0.5085, 0.0459, 0.0405], ["Ga", 0.6125, 0.8942, 0.2887], ["Ga", 0.4909, 0.9696, 0.8965], ["O", 0.1155, 0.0591, 0.2757], ["Ga", 0.4425, 0.6853, 0.2473], ["Ga", 0.6589, 0.7858, 0.7789], ["Ga", 0.173, 0.8229, 0.5667], ["Zr", 0.0932, 0.3896, 0.0491], ["Ga", 0.2177, 0.217, 0.5768], ["O", 0.5648, 0.3139, 0.7329], ["O", 0.7937, 0.6955, 0.8368], ["O", 0.8154, 0.521, 0.3996], ["Ga", 0.6987, 0.4555, 0.4977], ["Ga", 0.0159, 0.0368, 0.6533], ["O", 0.9558, 0.0959, 0.1218], ["O", 0.6409, 0.9413, 0.8359], ["O", 0.1731, 0.7204, 0.0135], ["Ga", 0.6365, 0.1582, 0.0321], ["Ga", 0.714, 0.2202, 0.3071], ["O", 0.2463, 0.6168, 0.7581], ["Ga", 0.2605, 0.4467, 0.7736], ["O", 0.4526, 0.9857, 0.541], ["O", 0.945, 0.9929, 0.8077], ["O", 0.1344, 0.3326, 0.2318], ["Ga", 0.884, 0.2198, 0.0299], ["O", 0.885, 0.4021, 0.7661], ["Ga", 0.3429, 0.003, 0.6638], ["O", 0.8877, 0.0254, 0.5266], ["O", 0.7288, 0.138, 0.1674], ["O", 0.0326, 0.8716, 0.6296], ["Ga", 0.7354, 0.3074, 0.7536], ["Ga", 0.5442, 0.488, 0.7314], ["Ga", 0.1352, 0.6381, 0.8754], ["Ga", 0.283, 0.8446, 0.0274], ["Ga", 0.1957, 0.9131, 0.2937], ["Ga", 0.4053, 0.0619, 0.1766], ["O", 0.293, 0.6417, 0.3026], ["O", 0.3968, 0.6894, 0.542], ["Ga", 0.4557, 0.2441, 0.8321], ["Ga", 0.6617, 0.426, 0.9905], ["Ga", 0.0077, 0.3514, 0.6689], ["O", 0.8533, 0.6836, 0.2037], ["O", 0.9771, 0.1966, 0.6287], ["O", 0.6355, 0.1762, 0.4416], ["O", 0.3956, 0.4568, 0.6612], ["O", 0.6119, 0.7419, 0.9574], ["O", 0.751, 0.2881, 0.9553], ["O", 0.0269, 0.754, 0.8415], ["O", 0.0212, 0.547, 0.0973], ["O", 0.0487, 0.5405, 0.3194], ["O", 0.5399, 0.037, 0.2787], ["O", 0.2751, 0.4482, 0.447], ["O", 0.5152, 0.4966, 0.0246], ["O", 0.6687, 0.5501, 0.6306], ["O", 0.2852, 0.8501, 0.6868], ["Ga", 0.8221, 0.1794, 0.5439], ["O", 0.1479, 0.9597, 0.984], ["Zr", 0.8604, 0.4968, 0.2136], ["Ga", 0.935, 0.8004, 0.28], ["Ga", 0.5041, 0.8255, 0.5107], ["O", 0.546, 0.4252, 0.4375], ["O", 0.8716, 0.9515, 0.2774], ["Zr", 0.1681, 0.6244, 0.1702], ["Ga", 0.2176, 0.1994, 0.2798], ["O", 0.5333, 0.7936, 0.6764], ["O", 0.4378, 0.3409, 0.2042], ["O", 0.9059, 0.77, 0.4398], ["O", 0.1906, 0.0724, 0.6472], ["O", 0.7613, 0.5384, 0.063], ["O", 0.4795, 0.811, 0.3406], ["O", 0.1734, 0.3346, 0.6866], ["O", 0.2635, 0.1624, 0.1111], ["O", 0.4703, 0.6139, 0.8148], ["Ga", 0.8015, 0.5494, 0.7472], ["Ga", 0.3935, 0.3845, 0.0533], ["O", 0.1179, 0.4756, 0.8815], ["O", 0.3074, 0.923, 0.1714], ["Ga", 0.8083, 0.8856, 0.5106], ["O", 0.4186, 0.0845, 0.7942], ["Ga", 0.4827, 0.1088, 0.4304], ["O", 0.3827, 0.2212, 0.5449], ["Ga", 0.7806, 0.0257, 0.8114], ["Ga", 0.0131, 0.8935, 0.9256], ["Ga", 0.1209, 0.3961, 0.3899], ["Ga", 0.3823, 0.714, 0.7124], ["O", 0.786, 0.8522, 0.6729], ["O", 0.3544, 0.1284, 0.3231], ["O", 0.9176, 0.6226, 0.6508], ["O", 0.7027, 0.3742, 0.2437], ["O", 0.5298, 0.2715, 0.9811], ["Ga", 0.4798, 0.6509, 0.9741], ["Zr", 0.7652, 0.7216, 0.0422], ["O", 0.0214, 0.4318, 0.525], ["Ga", 0.9248, 0.7739, 0.7162], ["Ga", 0.9578, 0.0922, 0.2974], ["O", 0.9214, 0.3506, 0.126]]}, "structure_after_r2scan": {"lattice_angstrom": [[11.051, 0.039, 0.307], [0.039, 11.511, 0.065], [0.307, 0.065, 11.268]], "sites_fractional": [["Ga", 0.1172, 0.1044, 0.0464], ["O", 0.5772, 0.6007, 0.235], ["Ga", 0.8158, 0.9884, 0.1107], ["O", 0.6791, 0.478, 0.8359], ["O", 0.6627, 0.8694, 0.4463], ["O", 0.7714, 0.0766, 0.969], ["O", 0.1409, 0.6715, 0.5256], ["Ga", 0.4149, 0.3808, 0.5189], ["O", 0.1538, 0.242, 0.4387], ["Ga", 0.2864, 0.6108, 0.4669], ["O", 0.3245, 0.3482, 0.8913], ["Zr", 0.977, 0.6006, 0.4741], ["O", 0.7479, 0.1471, 0.7083], ["O", 0.8898, 0.8625, 0.0167], ["Ga", 0.5505, 0.4481, 0.2667], ["O", 0.3883, 0.8503, 0.9041], ["O", 0.6919, 0.8691, 0.144], ["O", 0.0965, 0.7893, 0.2384], ["O", 0.375, 0.6993, 0.0968], ["O", 0.2472, 0.8896, 0.4401], ["O", 0.8674, 0.2096, 0.368], ["O", 0.762, 0.331, 0.5742], ["O", 0.0508, 0.2335, 0.9677], ["O", 0.2609, 0.4762, 0.0897], ["O", 0.5115, 0.0399, 0.0461], ["Ga", 0.6191, 0.8983, 0.2902], ["Ga", 0.4892, 0.9722, 0.9024], ["O", 0.1029, 0.0487, 0.301], ["Ga", 0.4468, 0.6942, 0.245], ["Ga", 0.6567, 0.7887, 0.7795], ["Ga", 0.1778, 0.8223, 0.5686], ["Zr", 0.1009, 0.387, 0.0504], ["Ga", 0.2237, 0.2175, 0.5775], ["O", 0.5627, 0.3161, 0.7481], ["O", 0.7944, 0.6989, 0.831], ["O", 0.8232, 0.5251, 0.395], ["Ga", 0.7039, 0.4592, 0.4956], ["Ga", 0.0224, 0.0398, 0.6507], ["O", 0.9562, 0.091, 0.1173], ["O", 0.6425, 0.9394, 0.8387], ["O", 0.1697, 0.7197, 0.011], ["Ga", 0.6308, 0.1624, 0.0355], ["Ga", 0.7155, 0.2307, 0.304], ["O", 0.2443, 0.6139, 0.7538], ["Ga", 0.2527, 0.4443, 0.774], ["O", 0.4518, 0.9857, 0.5433], ["O", 0.9477, 0.9999, 0.8037], ["O", 0.135, 0.3282, 0.2336], ["Ga", 0.8805, 0.2218, 0.0421], ["O", 0.8803, 0.397, 0.7581], ["Ga", 0.3435, 0.9993, 0.6746], ["O", 0.8835, 0.0259, 0.4999], ["O", 0.7306, 0.15, 0.1642], ["O", 0.0289, 0.8794, 0.6187], ["Ga", 0.7333, 0.3061, 0.747], ["Ga", 0.5416, 0.4859, 0.7371], ["Ga", 0.132, 0.6403, 0.8762], ["Ga", 0.2747, 0.8459, 0.0258], ["Ga", 0.1913, 0.9078, 0.2979], ["Ga", 0.404, 0.0523, 0.182], ["O", 0.2992, 0.6418, 0.3072], ["O", 0.4005, 0.69, 0.5447], ["Ga", 0.4424, 0.2413, 0.8393], ["Ga", 0.6775, 0.4368, 0.9925], ["Ga", 0.0035, 0.3429, 0.6559], ["O", 0.8518, 0.6871, 0.1983], ["O", 0.9703, 0.1899, 0.6184], ["O", 0.6352, 0.1766, 0.4405], ["O", 0.3968, 0.4523, 0.6638], ["O", 0.6074, 0.7361, 0.9603], ["O", 0.7432, 0.2904, 0.9658], ["O", 0.0337, 0.7609, 0.8303], ["O", 0.0305, 0.543, 0.1086], ["O", 0.0735, 0.5463, 0.3236], ["O", 0.5426, 0.0374, 0.2814], ["O", 0.2811, 0.4512, 0.4517], ["O", 0.5198, 0.4886, 0.0258], ["O", 0.6697, 0.5482, 0.6302], ["O", 0.2814, 0.8493, 0.6919], ["Ga", 0.8074, 0.1777, 0.5368], ["O", 0.15, 0.9614, 0.9757], ["Zr", 0.8628, 0.5033, 0.2082], ["Ga", 0.9326, 0.7985, 0.2727], ["Ga", 0.5015, 0.827, 0.5107], ["O", 0.5515, 0.4352, 0.4365], ["O", 0.8609, 0.9446, 0.2718], ["Zr", 0.1828, 0.6215, 0.1704], ["Ga", 0.2031, 0.1871, 0.2831], ["O", 0.5325, 0.7939, 0.6786], ["O", 0.4421, 0.3462, 0.2171], ["O", 0.9076, 0.7673, 0.4352], ["O", 0.1938, 0.0744, 0.6488], ["O", 0.7727, 0.5472, 0.0563], ["O", 0.4832, 0.8129, 0.339], ["O", 0.1691, 0.3323, 0.686], ["O", 0.2547, 0.1507, 0.1165], ["O", 0.4649, 0.6108, 0.819], ["Ga", 0.8013, 0.5494, 0.7431], ["Ga", 0.3998, 0.3761, 0.0633], ["O", 0.1121, 0.4812, 0.8865], ["O", 0.3058, 0.9179, 0.1696], ["Ga", 0.8094, 0.8822, 0.5081], ["O", 0.4146, 0.0836, 0.7998], ["Ga", 0.479, 0.1087, 0.4294], ["O", 0.3906, 0.2241, 0.5417], ["Ga", 0.7795, 0.0296, 0.8114], ["Ga", 0.0181, 0.8973, 0.9135], ["Ga", 0.1323, 0.3967, 0.3869], ["Ga", 0.3815, 0.7127, 0.7158], ["O", 0.788, 0.8561, 0.67], ["O", 0.3473, 0.1222, 0.3242], ["O", 0.9214, 0.6238, 0.6486], ["O", 0.7072, 0.3829, 0.243], ["O", 0.5036, 0.2556, 0.9901], ["Ga", 0.4783, 0.6394, 0.9778], ["Zr", 0.763, 0.7288, 0.0406], ["O", 0.0195, 0.4323, 0.5193], ["Ga", 0.9242, 0.7721, 0.7131], ["Ga", 0.9419, 0.0706, 0.3341], ["O", 0.9219, 0.3548, 0.1231]]}, "run_times": ["r²SCAN and HSE06 on the channel's crystal in our DFT code (8 atoms): 8 s on 16 vCPUs (Intel Xeon).", "melt, quench and vibrations of the glass with PET-MAD, 6 runs (120 atoms): 2,066 to 2,532 s each on 4 vCPUs (AMD EPYC).", "r²SCAN relaxation of the glass in our DFT code, 6 runs (120 atoms): 149 to 357 s each on 16 vCPUs (AMD EPYC, Intel Xeon).", "levels of the glass in our DFT code, once with HSE06 and twice with dielectric-dependent PBE0, 6 runs (120 atoms): 392 to 522 s each on 16 vCPUs (AMD EPYC).", "melt and quench of the insulator on the channel with PET-MAD, 10 runs (292 atoms): 1,098 to 2,072 s each on 16 vCPUs (AMD EPYC).", "r²SCAN relaxation of the stack in our DFT code, 10 runs (388 atoms): 188 to 617 s each on 16 vCPUs (AMD EPYC, Intel Xeon)."]}